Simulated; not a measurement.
{"formula": "CdPuF6", "space_group": "Fm-3m", "property": "effective masses", "method": {"name": "r²SCAN without spin–orbit coupling or phonons, as the bare bands' conductivity masses, averaged over each edge's carriers at 300 K", "program": "The DFT code and BoltzTraP2 26.3.1"}, "notes": ["The distance to the next band is the least at one k-point, among the states within 0.1 eV of the edge.", "The masses are averaged over magnetic domains.", "The moments are held in their order, which a real crystal may have lost at 300 K. Another order, even of nearly the same energy, can halve or double a heavy mass.", "Values are capped at 50 mₑ. A heavier mass is only rough, and the interpolation's noise can make it far too light.", "In reality an actinide's 5f bands are much changed by spin–orbit coupling and by correlation, which are left out, so the figures for any edge that is made of them are only a rough guide.", "The remaining notes are on the crystal's structure and ground state.", "A partly filled 5f shell has several states in r²SCAN, and a calculation can end in one that is up to 0.1 eV per atom above the lowest, with another gap and another ranking of the magnetic orders.", "r²SCAN puts the filled 5f levels of plutonium too high and the empty ones too low, so the real gap may be much wider than r²SCAN's, as it was by 1.5 to 2 eV in our tests of three dioxides.", "With spin–orbit coupling a gap in r²SCAN is usually too narrow, so it needn't be nearer the real one than the gap without.", "r²SCAN can choose the wrong magnetic order, or give one to a crystal that really has none."], "caution": "Some of these results are doubtful; see the notes after them.", "values": {"electron_mass_mₑ": 6.2, "electron_density_of_states_mass_mₑ": 10, "effective_density_of_conduction_states_at_300_K_per_cm3": 8e+20, "distance_to_the_next_conduction_band_of_its_spin_eV": 0.02, "hole_mass_mₑ": "over 50", "hole_density_of_states_mass_mₑ": 37, "effective_density_of_valence_states_at_300_K_per_cm3": 5.6e+21, "distance_to_the_next_valence_band_of_its_spin_eV": 0.55}, "structure": {"cell": {"a": 8.727}, "sites": [["Cd", "4a", 0, 0, 0], ["Pu", "4b", 0.5, 0.5, 0.5], ["F", "24e", 0.2539, 0, 0]], "relaxed_in": "r²SCAN", "starting_structure": "a calculated one from the Open Quantum Materials Database"}, "ground_state": {"method": "r²SCAN", "program": "dft", "energy_above_hull_meV_per_atom": 103, "magnetic_order": "antiferromagnetic"}, "notes_on_the_results": {"notes": ["Holes: 22000 mₑ in all directions. Their density-of-states mass, with all bands and valleys, is 36.9 mₑ. At the edge's own wavevector, the next band of its spin lies 0.57 eV lower. Among the states within 0.1 eV of the edge, that vertical distance falls to about 0.55 eV.", "The gap of these bands, 1.13 eV, is well under HSE06's, 3.96, so their edges may be other states than the real ones, or have other shapes.", "The magnetic cell is twice as large as the crystal's primitive cell. That folds the bands, so the next band can be the same one, brought from another wavevector.", "The remaining notes are on the crystal's structure and ground state.", "The ground state's moments on plutonium are the spins alone, without the orbital moments that spin–orbit coupling brings. The real moments on plutonium, and their order, may be quite different, or they may vanish."], "on_the_method": {"known_error": "We have no test on magnets or on bands as narrow as its electrons' and holes', whose masses depend strongly on the functional, and whose real carriers often hop as small polarons."}}, "run_times": {"this_property": ["r²SCAN single point with band energies, 5 runs (16 atoms, 108 k-points, spin-polarised): from 10 s (bands at 24 k-points) to 63 s (bands at 320 k-points) on 16 vCPUs, summing to 3.2 min.", "r²SCAN single point with band energies (16 atoms, 108 k-points, bands at 2 k-points, spin-polarised): 47 s on 4 vCPUs (Intel Xeon).", "BoltzTraP2, band interpolation and Boltzmann transport (16 atoms, 8 bands, 247 irreducible k-points): 4 s on 4 vCPUs (AMD EPYC).", "Together these used 55 vCPU-minutes."]}}